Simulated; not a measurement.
{"case": "Y in place of Ti at the interface of TiSi(111) on Si(001)", "method": "The results below are calculated by density functional theory, and not measured. Each follows the name of its functional. The learned potential PET-MAD relaxed 253 starting structures. From its lowest, undistorted sites and displacements of the best, r²SCAN in our DFT code (PAW, 500 eV, Gaussian smearing of 0.1 eV) relaxed 15 to 0.02 eV/Å on a shifted 3×2 k-mesh, and gave the listed sites' values on 6×4. The slab has a dipole correction. Its two ends are held, at the distance that PET-MAD's relaxation or else the clean cell gave, unless r²SCAN's stress across it was over 0.3 GPa and so reset that. HSE06, also in our DFT code, ran on the whole cell at r²SCAN's structures. Its value is its difference from r²SCAN on 3×2, added to r²SCAN's. Taking that on 2×1 instead moves the energies and shifts that are given by up to 0.02 eV. For 2 of HSE06's sites our DFT code warned that a state with a gap or unpaired electrons might lie lower, which wasn't pursued. Band edges are the bulk crystal's in the same functional, placed in the cell by the potential at its atoms. For the lower density, only each region's lowest site, and any undistorted rival of a distorted one, were relaxed again by r²SCAN in a wider cell, with spin where they had it and values on 2×3. The meshes leave a change of under about 0.03 eV between the densities unresolved. A site has spin only where a moment is given. Nothing has spin–orbit coupling.", "check_against_measurements": "This method failed its check against measurements: r²SCAN missed 14 segregation and partition energies at silicides and germanides by 0.46 eV (root mean square), against 0.28 eV for guessing zero, though nearly all of those rest on one study each and about half weren't at equilibrium. Its shifts at the lowest site missed 22 measured changes in the effective barrier, mostly at unknown densities of dopant, by 0.26 eV, against 0.29 eV for guessing no change, and had the right sign for only 11 of the 15 that were 0.1 eV or more. No measurement tested the segregation energy from the semiconductor's interior, which site is lowest, the barriers themselves, or any value in HSE06 or at the lower density.", "numerical_checks": "In 24 cases at contacts, r²SCAN single points in VASP came within 0.08 eV of our DFT code's for one segregation energy each and any shift, and a finer k-mesh moved those by up to 0.04 eV. A longer search found no lower site for that energy but for a form of Se in Si that only a dense sheet can take. A slab thinner by a fifth moved four dopants' energies at one contact by up to 0.07 eV from the semiconductor's interior and 0.13 eV from the metal's.", "limits": "This is one ordered interface at 0 K, with one dopant atom in each cell. It has no steps, dislocations, vacancies, clusters or second phases, which can dominate a real sample, and nothing tests whether so much of the dopant would dissolve.", "interface": "Calculated figures here are r²SCAN's, unless another method is named. TiSi (FeB type, space group Pnma, with a = 6.51, b = 3.63 and c = 4.99 Å before straining) is laid with its (111) face on Si(001), and its [1 0 −1] direction along the semiconductor's [1 0 0]. The semiconductor has r²SCAN's own lattice, and the contact is strained to fit it, by −0.3% along that direction and +1.3% across it, with a shear strain of 2.8%. This orientation was picked because it fits a small cell, and needn't be the one in which a real film grows. The Si ends in a plane of 6 Si, with 1 bond between those atoms. The next plane has 3 Si, and the one over it 4 Ti and 2 Si. The bonds from the semiconductor to the contact, up to 1.2 times the sum of the covalent radii, are 14 Si–Ti of 2.57 to 3.15 Å and 7 Si–Si of 2.34 to 2.54 Å. The slab has 29 Å of the semiconductor under 16 Å of the contact. The contact's far face is held on the strained crystal's sites, and is bare. Hydrogen closes every bond of the semiconductor's far face. The learned potential PET-MAD searched over where each crystal ends and how the two lie, with single atoms of Ti and Si added or removed, and r²SCAN relaxed 10 of its lowest structures. The lowest of those was taken. Short anneals with that potential then found no lower arrangement of the same atoms. The search may have missed a lower structure, and kept only abrupt ones, so any mixing or further reaction of the two crystals is left out. The structure wasn't compared with a measured one.", "definitions": "The segregation energy is that of the cell with Y on the lowest site found at the interface, less that with it on the lowest found in one side's interior, both in place of Ti. It is negative where the dopant prefers the interface, which reaches from about 3.9 Å under the boundary to 3.5 Å over it. The boundary is the height at which Si, below, meets TiSi. The energies in sites count from that lowest site at the interface. Every cell is neutral and has one dopant, so in an interior too the dopants form a sheet. Its carriers can pass to the other side, 1 to 2 nm away, so that reference isn't a bulk crystal's at a set Fermi level. The shift is the doped cell's barrier for electrons less the clean cell's, from the electrostatic potential at the deep atoms of each side, so that it includes any band bending in the first 1 to 2 nm. The barrier for holes changes by as much the other way. A barrier lies between the Fermi level and a band edge of bulk Si, and is negative where the Fermi level is in that band. Y was also tried in place of Si or as an interstitial, with DFT only where the potential put that near the lowest. Sites that replace different atoms are compared at the chemical potentials that the crystals Si and TiSi set.", "dopant_density_in_1e14_per_cm2": 1.12, "segregation_energy_eV": {"from the interior of TiSi": {"r2SCAN": -1.52, "HSE06": -1.55}}, "electron_barrier_shift_eV": {"r2SCAN": 0.01, "HSE06": 0.02}, "lowest_site_at_the_interface": {"relaxed_in": "r2SCAN", "place": "the second atomic layer of TiSi", "sort": "in place of Ti", "height_over_the_boundary_A": 0.9, "neighbours": "9 Si at 2.79 to 3.73 Å and 6 Ti at 3.15 to 3.80 Å", "replaces_atom": 149}, "barriers_eV": {"r2SCAN": {"clean": {"for electrons": 0.38, "for holes": 0.4}, "doped": {"for electrons": 0.39, "for holes": 0.39}}, "HSE06": {"clean": {"for electrons": 0.52, "for holes": 0.63}, "doped": {"for electrons": 0.54, "for holes": 0.61}}}, "at_a_lower_density_in_r2SCAN": {"dopant_density_in_1e14_per_cm2": 0.56, "segregation_energy_eV": {"from the interior of TiSi": -1.47}, "electron_barrier_shift_eV": 0.01, "neighbours_at_the_interface": "9 Si at 2.77 to 3.75 Å and 6 Ti at 3.14 to 3.77 Å"}, "over_all_sorts_of_site_in_r2SCAN": {"lowest_sort": {"at the interface": "in place of Ti", "inside Si": "as an interstitial", "inside TiSi": "in place of Ti"}, "segregation_energy_eV": {"from the interior of Si": -4.8, "from the interior of TiSi": -1.52}, "electron_barrier_shift_eV": 0.01}, "sites": [{"relaxed_in": "r2SCAN", "place": "the interior of Si", "sort": "as an interstitial", "height_over_the_boundary_A": -14.1, "neighbours": "10 Si at 2.58 to 2.89 Å", "moment_muB": {"r2SCAN": 0.5}, "counts_as_the_interface": false, "energy_eV": {"r2SCAN": 4.8}, "raises_the_upper_ends_levels_against_the_lowers_by_eV": {"r2SCAN": 0.3}}, {"relaxed_in": "r2SCAN", "place": "the second atomic layer of TiSi", "sort": "in place of Ti", "height_over_the_boundary_A": 0.8, "neighbours": "11 Si at 2.77 to 3.93 Å and 6 Ti at 3.27 to 3.95 Å", "replaces_atom": 163, "moved_off_that_site_A": 0.5, "largest_move_of_another_atom_A": 0.8, "counts_as_the_interface": true, "energy_eV": {"r2SCAN": 0.68}, "electron_barrier_shift_eV": {"r2SCAN": -0.13}}, {"relaxed_in": "r2SCAN", "place": "the second atomic layer of TiSi", "sort": "in place of Ti", "height_over_the_boundary_A": 0.9, "neighbours": "9 Si at 2.79 to 3.73 Å and 6 Ti at 3.15 to 3.80 Å", "replaces_atom": 149, "counts_as_the_interface": true, "energy_eV": {"r2SCAN": 0.0, "HSE06": 0.0}, "electron_barrier_shift_eV": {"r2SCAN": 0.01, "HSE06": 0.02}}, {"relaxed_in": "r2SCAN", "place": "the second atomic layer of TiSi", "sort": "in place of Ti", "height_over_the_boundary_A": 1.3, "neighbours": "8 Si at 2.70 to 3.06 Å and 7 Ti at 3.15 to 3.79 Å", "replaces_atom": 162, "counts_as_the_interface": true, "energy_eV": {"r2SCAN": 0.85}, "electron_barrier_shift_eV": {"r2SCAN": -0.01}}, {"relaxed_in": "r2SCAN", "place": "the third atomic layer of TiSi", "sort": "in place of Ti", "height_over_the_boundary_A": 1.5, "neighbours": "9 Si at 2.64 to 3.53 Å and 7 Ti at 3.13 to 3.85 Å", "replaces_atom": 146, "moved_off_that_site_A": 0.5, "counts_as_the_interface": true, "energy_eV": {"r2SCAN": 0.97}, "electron_barrier_shift_eV": {"r2SCAN": 0.01}}, {"relaxed_in": "r2SCAN", "place": "the interior of TiSi", "sort": "in place of Ti", "height_over_the_boundary_A": 7.6, "neighbours": "7 Si at 2.66 to 2.90 Å and 10 Ti at 3.15 to 3.64 Å", "replaces_atom": 178, "counts_as_the_interface": false, "energy_eV": {"r2SCAN": 1.52, "HSE06": 1.55}}], "change_in_an_electrons_potential_energy": {"about": "In r²SCAN, with the dopant on that lowest site: the median over the other atoms in slices of 4 Å, against the deep atoms of Si.", "height_over_the_boundary_A": [-29, -26, -22, -18, -14, -10, -6, -2, 2, 6, 10, 14, 16], "eV": [0.0, 0.0, 0.0, 0.0, 0.0, 0.0, 0.0, 0.01, 0.03, -0.01, -0.01, -0.01, -0.01]}, "structures": {"about": "Cartesian positions in Å, both relaxed in r²SCAN. The doped one has the lowest site at the interface, and began from PET-MAD's relaxed structure. Atoms count from 1.", "cell": [[-7.6993, 0.0, 0.0], [-3.8496, -11.5489, 0.0], [0.0, 0.0, 59.9851]], "boundary_z": 36.85, "held_atoms": [1, 2, 9, 10, 17, 18, 25, 26, 33, 34, 41, 42, 49, 50, 51, 52, 53, 54, 55, 56, 57, 58, 59, 60, 201, 202, 203, 204, 205, 206, 208, 209, 235, 236, 237, 238, 239, 240, 242, 243], "clean": ["Si -3.858 -9.931 7.873", "Si -5.783 -1.884 9.159", "Si -9.633 -11.512 10.518", "Si -3.859 -3.852 11.878", "Si -3.859 -1.927 13.238", "Si -1.934 -5.774 14.599", "Si -1.934 -3.849 15.960", "Si -7.708 -7.699 17.322", "Si -3.858 -6.081 7.873", "Si -9.633 -9.583 9.159", "Si -9.633 -7.663 10.518", "Si -3.859 -0.001 11.878", "Si -7.708 -9.625 13.238", "Si -1.934 -1.924 14.599", "Si -5.784 -11.548 15.958", "Si -7.708 -3.849 17.321", "Si -7.708 -9.932 7.874", "Si -1.934 -1.884 9.160", "Si -5.783 -11.512 10.518", "Si -7.708 -3.851 11.878", "Si -7.708 -1.927 13.238", "Si -5.784 -5.774 14.599", "Si -5.784 -3.849 15.959", "Si -3.859 -7.699 17.322", "Si -7.708 -6.081 7.873", "Si -5.783 -9.584 9.159", "Si -5.783 -7.663 10.518", "Si -0.009 -0.001 11.878", "Si -3.859 -9.625 13.238", "Si -5.783 -1.924 14.598", "Si -9.633 -11.548 15.958", "Si -3.859 -3.849 17.321", "Si -7.708 -2.232 7.874", "Si -5.783 -5.734 9.159", "Si -5.783 -3.814 10.518", "Si -3.859 -7.701 11.877", "Si -3.859 -5.776 13.238", "Si -9.633 -9.622 14.599", "Si -9.633 -7.698 15.961", "Si -7.709 -11.548 17.319", "Si -3.858 -2.232 7.874", "Si -1.933 -5.734 9.159", "Si -1.934 -3.813 10.518", "Si -7.708 -7.701 11.877", "Si -7.708 -5.776 13.238", "Si -5.784 -9.622 14.599", "Si -5.784 -7.698 15.960", "Si -3.859 -11.548 17.318", "H -3.858 -11.405 7.670", "H -3.859 -9.365 6.500", "H -3.858 -5.515 6.500", "H -3.858 -7.554 7.671", "H -7.708 -9.365 6.501", "H -7.708 -11.405 7.671", "H -7.708 -7.554 7.670", "H -7.708 -5.514 6.500", "H -7.708 -3.705 7.672", "H -7.708 -1.666 6.501", "H -3.858 -1.666 6.501", "H -3.858 -3.705 7.672", "Si -7.708 -5.774 18.683", "Si -5.784 -9.627 20.043", "Si -5.783 -7.702 21.402", "Si -0.009 -0.003 22.768", "Si -3.858 -9.627 24.128", "Si -5.785 -1.927 25.503", "Si -5.781 -0.001 26.867", "Si -3.852 -3.879 28.206", "Si -7.708 -1.923 18.679", "Si -5.783 -5.774 20.045", "Si -5.784 -3.845 21.402", "Si -3.859 -7.702 22.764", "Si -3.860 -5.769 24.112", "Si -9.632 -9.630 25.491", "Si -9.638 -7.693 26.830", "Si -7.702 -11.546 28.231", "Si -3.859 -5.773 18.683", "Si -9.634 -9.626 20.043", "Si -9.633 -7.701 21.402", "Si -3.860 -0.003 22.767", "Si -7.709 -9.627 24.127", "Si -1.935 -1.923 25.498", "Si -5.781 -11.544 26.862", "Si -7.721 -3.861 28.213", "Si -3.859 -1.923 18.679", "Si -1.934 -5.773 20.044", "Si -1.934 -3.844 21.401", "Si -7.708 -7.703 22.762", "Si -7.708 -5.773 24.112", "Si -5.784 -9.626 25.488", "Si -5.784 -7.685 26.825", "Si -3.857 -11.543 28.232", "Si -7.709 -9.625 18.682", "Si -1.934 -1.922 20.039", "Si -1.934 -0.002 21.406", "Si -7.709 -3.843 22.763", "Si -7.708 -1.925 24.136", "Si -5.784 -5.766 25.470", "Si -5.787 -3.861 26.856", "Si -3.865 -7.692 28.187", "Si -3.859 -9.625 18.681", "Si -5.784 -1.923 20.040", "Si -5.785 -0.001 21.405", "Si -3.859 -3.842 22.761", "Si -3.861 -1.923 24.135", "Si -1.934 -5.775 25.467", "Si -1.935 -3.863 26.839", "Si -7.708 -7.675 28.177", "Si -3.834 -1.960 29.558", "Si -1.946 -5.809 30.969", "Si -1.917 -3.900 32.336", "Si -7.688 -7.703 33.789", "Si -7.536 -5.810 35.227", "Si -4.627 -9.305 37.504", "Si -7.704 -9.576 29.544", "Si -1.930 -1.958 30.955", "Si -5.820 -11.521 32.233", "Si -7.665 -3.937 33.686", "Si -7.725 -1.875 34.763", "Si -5.546 -5.709 36.749", "Si -7.713 -1.939 29.573", "Si -5.799 -5.791 30.933", "Si -5.770 -3.879 32.291", "Si -3.909 -7.658 33.743", "Si -3.757 -5.735 35.166", "Si -9.731 -9.607 36.410", "Si -3.865 -9.591 29.568", "Si -5.763 -1.968 30.894", "Si -9.607 -11.525 32.125", "Si -3.862 -3.886 33.678", "Si -3.902 -1.893 34.922", "Si -1.785 -5.181 36.422", "Si -3.862 -5.800 29.585", "Si -9.621 -9.547 30.902", "Si -9.637 -7.700 32.403", "Si -7.779 -11.535 33.571", "Si -7.758 -9.695 35.081", "Si -1.911 -1.661 36.153", "Si -7.728 -5.784 29.582", "Si -5.798 -9.578 30.922", "Si -5.808 -7.680 32.344", "Si -11.512 -11.526 33.430", "Si -3.900 -9.708 34.920", "Si -5.879 -1.820 36.225", "Si -10.914 -11.506 37.156", "Ti -4.500 -7.218 38.788", "Ti -10.299 -9.972 39.094", "Ti -1.637 -0.213 38.438", "Ti -7.243 -9.142 38.001", "Si -5.168 -9.632 39.776", "Si -9.566 -7.716 37.968", "Si -8.085 -11.374 38.860", "Ti -6.217 -5.627 41.394", "Ti -4.461 -8.285 41.789", "Ti -7.342 -10.124 41.067", "Ti -9.154 -7.418 40.612", "Si -3.677 -6.067 40.881", "Si -6.653 -7.752 40.055", "Si -9.891 -9.631 41.631", "Ti -6.252 -1.584 38.875", "Ti -4.589 -4.208 39.148", "Ti -7.573 -6.041 38.372", "Ti -1.547 -3.304 38.162", "Si -7.106 -3.908 39.760", "Si -3.768 -2.017 38.203", "Si -6.699 -3.687 37.422", "Si -2.442 -5.573 38.844", "Ti -4.274 -11.388 41.417", "Ti -6.360 -2.520 41.804", "Ti -1.608 -4.359 41.050", "Ti -3.332 -1.653 40.736", "Si -5.553 -0.270 40.892", "Si -0.796 -1.966 40.119", "Si -4.127 -3.877 41.646", "Si -5.817 -10.706 36.060", "Si -7.009 -7.982 42.409", "Ti -8.041 -3.951 44.092", "Ti -6.277 -6.632 44.466", "Ti -9.178 -8.443 43.778", "Ti -3.259 -5.760 43.397", "Si -8.807 -6.306 45.092", "Si -5.502 -4.405 43.543", "Si -8.435 -6.089 42.733", "Si -4.030 -7.981 44.320", "Ti -2.165 -2.271 46.767", "Ti -8.088 -4.965 47.145", "Ti -3.293 -6.780 46.456", "Ti -5.072 -4.099 46.066", "Si -2.927 -4.641 47.770", "Si -7.316 -2.735 46.230", "Si -2.535 -4.412 45.436", "Si -5.842 -6.319 47.005", "Ti -3.985 -0.604 49.421", "Ti -2.210 -3.310 49.804", "Ti -5.107 -5.107 49.157", "Ti -6.876 -2.434 48.763", "Si -4.719 -2.963 50.497", "Si -1.430 -1.076 48.913", "Si -4.356 -2.752 48.125", "Si -7.660 -4.658 49.681", "Ti -9.635 -10.484 52.133", "Ti -4.007 -1.614 52.528", "Ti -6.910 -3.435 51.829", "Ti -0.989 -0.756 51.433", "Si -6.541 -1.296 53.156", "Si -7.087 -10.945 51.591", "Si -6.147 -1.068 50.814", "Si -1.759 -2.974 52.371", "Si -4.125 -10.956 53.485", "Si -1.207 -2.220 42.437", "Ti -6.129 -9.712 44.083", "Ti -0.489 -0.851 44.480", "Ti -3.399 -2.672 43.774", "Ti -9.024 -11.529 43.401", "Si -3.029 -0.530 45.101", "Si -3.569 -10.170 43.543", "Si -2.627 -0.305 42.766", "Si -5.946 -2.209 44.328", "Ti -7.948 -8.043 46.763", "Ti -6.158 -10.738 47.150", "Ti -5.216 -1.004 46.460", "Ti -10.848 -9.870 46.065", "Si -8.703 -10.412 47.772", "Si -5.394 -8.511 46.228", "Si -8.310 -10.184 45.439", "Si -7.762 -0.543 47.011", "Ti -9.760 -6.379 49.422", "Ti -7.983 -9.082 49.804", "Ti -10.882 -10.882 49.160", "Ti -4.953 -8.207 48.763", "Si -10.494 -8.737 50.497", "Si -7.205 -6.851 48.911", "Si -10.134 -8.525 48.124", "Si -5.734 -10.431 49.683", "Ti -3.860 -4.710 52.133", "Ti -9.781 -7.388 52.528", "Ti -4.986 -9.209 51.829", "Ti -6.764 -6.531 51.433", "Si -4.616 -7.071 53.156", "Si -9.012 -5.170 51.591", "Si -4.222 -6.841 50.812", "Si -7.533 -8.748 52.371", "Si -6.050 -5.181 53.485"], "doped": ["Si -3.858 -9.931 7.762", "Si -5.783 -1.884 9.048", "Si -9.632 -11.514 10.407", "Si -3.857 -3.859 11.768", "Si -3.856 -1.936 13.128", "Si -1.931 -5.788 14.491", "Si -1.930 -3.864 15.852", "Si -7.704 -7.719 17.215", "Si -3.858 -6.081 7.762", "Si -9.633 -9.583 9.047", "Si -9.632 -7.664 10.407", "Si -3.857 -0.009 11.768", "Si -7.706 -9.634 13.128", "Si -1.931 -1.938 14.490", "Si -5.780 -11.563 15.850", "Si -7.704 -3.870 17.214", "Si -7.708 -9.932 7.762", "Si -1.934 -1.884 9.048", "Si -5.782 -11.514 10.408", "Si -7.707 -3.859 11.768", "Si -7.706 -1.936 13.128", "Si -5.781 -5.788 14.490", "Si -5.780 -3.864 15.852", "Si -3.855 -7.719 17.215", "Si -7.708 -6.081 7.761", "Si -5.783 -9.583 9.048", "Si -5.782 -7.664 10.407", "Si -0.007 -0.009 11.768", "Si -3.856 -9.634 13.128", "Si -5.781 -1.938 14.490", "Si -9.629 -11.563 15.849", "Si -3.855 -3.870 17.214", "Si -7.708 -2.232 7.763", "Si -5.783 -5.734 9.047", "Si -5.782 -3.815 10.407", "Si -3.857 -7.708 11.767", "Si -3.856 -5.785 13.129", "Si -9.630 -9.636 14.490", "Si -9.630 -7.714 15.853", "Si -7.705 -11.569 17.211", "Si -3.858 -2.232 7.762", "Si -1.933 -5.733 9.047", "Si -1.933 -3.815 10.407", "Si -7.707 -7.708 11.767", "Si -7.706 -5.785 13.129", "Si -5.781 -9.636 14.490", "Si -5.780 -7.714 15.852", "Si -3.855 -11.569 17.210", "H -3.858 -11.404 7.559", "H -3.859 -9.365 6.389", "H -3.858 -5.515 6.389", "H -3.858 -7.554 7.559", "H -7.708 -9.365 6.389", "H -7.708 -11.405 7.559", "H -7.708 -7.554 7.558", "H -7.708 -5.514 6.389", "H -7.708 -3.705 7.561", "H -7.708 -1.666 6.390", "H -3.858 -1.666 6.389", "H -3.858 -3.705 7.560", "Si -7.703 -5.796 18.576", "Si -5.778 -9.654 19.935", "Si -5.777 -7.732 21.295", "Si -0.003 -0.035 22.664", "Si -3.850 -9.661 24.025", "Si -5.777 -1.965 25.400", "Si -5.773 -0.041 26.766", "Si -3.840 -3.929 28.097", "Si -7.704 -1.945 18.573", "Si -5.778 -5.800 19.939", "Si -5.778 -3.873 21.297", "Si -3.852 -7.737 22.657", "Si -3.852 -5.807 24.005", "Si -9.625 -9.669 25.390", "Si -9.628 -7.733 26.732", "Si -7.695 -11.589 28.132", "Si -3.854 -5.796 18.576", "Si -9.628 -9.653 19.936", "Si -9.627 -7.730 21.296", "Si -3.854 -0.035 22.663", "Si -7.701 -9.661 24.025", "Si -1.928 -1.961 25.395", "Si -5.773 -11.583 26.762", "Si -7.712 -3.913 28.100", "Si -3.854 -1.945 18.573", "Si -1.929 -5.800 19.939", "Si -1.928 -3.873 21.296", "Si -7.701 -7.738 22.656", "Si -7.700 -5.810 24.006", "Si -5.776 -9.664 25.387", "Si -5.774 -7.725 26.726", "Si -3.849 -11.588 28.134", "Si -7.704 -9.648 18.574", "Si -1.929 -1.949 19.934", "Si -1.928 -0.030 21.301", "Si -7.703 -3.876 22.659", "Si -7.701 -1.959 24.032", "Si -5.775 -5.808 25.363", "Si -5.777 -3.905 26.748", "Si -3.855 -7.735 28.091", "Si -3.854 -9.648 18.573", "Si -5.779 -1.949 19.934", "Si -5.778 -0.029 21.300", "Si -3.852 -3.875 22.657", "Si -3.854 -1.957 24.031", "Si -1.926 -5.818 25.360", "Si -1.926 -3.908 26.729", "Si -7.698 -7.718 28.080", "Si -3.822 -2.013 29.447", "Si -1.935 -5.852 30.875", "Si -1.916 -3.947 32.252", "Si -7.685 -7.757 33.696", "Si -7.584 -5.842 35.139", "Si -4.464 -9.265 37.412", "Si -7.695 -9.620 29.450", "Si -1.917 -2.023 30.843", "Si -5.789 -11.593 32.118", "Si -7.659 -3.976 33.597", "Si -7.705 -1.921 34.697", "Si -5.622 -5.782 36.702", "Si -7.702 -1.998 29.461", "Si -5.790 -5.835 30.838", "Si -5.760 -3.927 32.205", "Si -3.912 -7.687 33.659", "Si -3.805 -5.775 35.123", "Si -9.758 -9.713 36.284", "Si -3.856 -9.636 29.472", "Si -5.752 -2.036 30.777", "Si -9.587 -11.595 31.995", "Si -3.859 -3.941 33.608", "Si -3.889 -1.952 34.856", "Si -1.831 -5.367 36.424", "Si -3.852 -5.843 29.489", "Si -9.613 -9.593 30.809", "Si -9.639 -7.739 32.312", "Si -7.758 -11.644 33.432", "Si -7.713 -9.819 34.898", "Si -1.896 -1.702 36.081", "Si -7.719 -5.826 29.484", "Si -5.788 -9.628 30.831", "Si -5.804 -7.724 32.249", "Si -11.476 -11.603 33.312", "Si -3.853 -9.764 34.766", "Si -5.860 -1.900 36.181", "Si -10.910 -11.577 37.093", "Ti -4.517 -7.182 38.793", "Ti -10.291 -9.989 39.038", "Ti -1.624 -0.228 38.381", "Y -7.283 -8.974 37.672", "Si -5.155 -9.610 39.706", "Si -9.765 -7.599 37.903", "Si -8.082 -11.395 38.859", "Ti -6.234 -5.592 41.412", "Ti -4.469 -8.279 41.775", "Ti -7.333 -10.111 41.060", "Ti -9.167 -7.392 40.568", "Si -3.698 -6.046 40.902", "Si -6.645 -7.723 40.077", "Si -9.889 -9.610 41.594", "Ti -6.256 -1.589 38.851", "Ti -4.628 -4.178 39.168", "Ti -7.631 -5.943 38.447", "Ti -1.557 -3.300 38.131", "Si -7.125 -3.872 39.774", "Si -3.769 -2.018 38.183", "Si -6.715 -3.706 37.405", "Si -2.490 -5.509 38.913", "Ti -4.279 -11.364 41.389", "Ti -6.371 -2.495 41.808", "Ti -1.619 -4.327 41.081", "Ti -3.343 -1.642 40.731", "Si -5.563 -0.260 40.870", "Si -0.814 -1.948 40.097", "Si -4.140 -3.853 41.660", "Si -5.686 -10.762 35.965", "Si -7.011 -7.967 42.411", "Ti -8.051 -3.934 44.083", "Ti -6.283 -6.617 44.470", "Ti -9.183 -8.434 43.769", "Ti -3.265 -5.745 43.402", "Si -8.812 -6.294 45.089", "Si -5.509 -4.387 43.552", "Si -8.447 -6.081 42.730", "Si -4.034 -7.971 44.308", "Ti -2.169 -2.260 46.763", "Ti -8.088 -4.958 47.144", "Ti -3.295 -6.772 46.452", "Ti -5.073 -4.088 46.068", "Si -2.927 -4.633 47.771", "Si -7.319 -2.725 46.227", "Si -2.537 -4.400 45.437", "Si -5.842 -6.312 47.004", "Ti -3.988 -0.599 49.419", "Ti -2.209 -3.305 49.804", "Ti -5.107 -5.103 49.157", "Ti -6.877 -2.430 48.762", "Si -4.719 -2.961 50.497", "Si -1.432 -1.071 48.911", "Si -4.357 -2.746 48.125", "Si -7.660 -4.655 49.681", "Ti -9.635 -10.484 52.133", "Ti -4.007 -1.614 52.528", "Ti -6.910 -3.435 51.829", "Ti -0.989 -0.756 51.433", "Si -6.541 -1.296 53.156", "Si -7.087 -10.945 51.591", "Si -6.148 -1.066 50.813", "Si -1.759 -2.974 52.371", "Si -4.125 -10.956 53.485", "Si -1.210 -2.189 42.431", "Ti -6.129 -9.700 44.074", "Ti -0.492 -0.835 44.477", "Ti -3.399 -2.653 43.778", "Ti -9.018 -11.512 43.383", "Si -3.029 -0.514 45.097", "Si -3.567 -10.158 43.522", "Si -2.629 -0.286 42.753", "Si -5.947 -2.189 44.328", "Ti -7.949 -8.035 46.759", "Ti -6.161 -10.728 47.149", "Ti -5.216 -0.993 46.460", "Ti -10.848 -9.861 46.053", "Si -8.704 -10.404 47.769", "Si -5.395 -8.502 46.221", "Si -8.312 -10.174 45.431", "Si -7.764 -0.533 47.009", "Ti -9.760 -6.376 49.419", "Ti -7.986 -9.079 49.804", "Ti -10.883 -10.878 49.159", "Ti -4.954 -8.204 48.759", "Si -10.495 -8.735 50.496", "Si -7.206 -6.848 48.909", "Si -10.136 -8.521 48.121", "Si -5.735 -10.427 49.682", "Ti -3.860 -4.710 52.133", "Ti -9.781 -7.388 52.528", "Ti -4.986 -9.209 51.829", "Ti -6.764 -6.531 51.433", "Si -4.616 -7.071 53.156", "Si -9.012 -5.170 51.591", "Si -4.223 -6.840 50.811", "Si -7.533 -8.748 52.371", "Si -6.050 -5.181 53.485"]}, "run_times": ["r²SCAN relaxation in our DFT code, 20 runs (243 to 244 atoms): 320 to 709 s each on 16 vCPUs (AMD EPYC).", "search of the dopant's sites with the learned potential PET-MAD (243 atoms): 1,402 s on 16 vCPUs (AMD EPYC).", "r²SCAN single point in our DFT code, 8 runs (2 to 243 atoms): 3 to 255 s each on 16 vCPUs (AMD EPYC).", "r²SCAN single point in our DFT code, 10 runs (243 to 486 atoms): 267 to 737 s each on 32 vCPUs (AMD EPYC, Intel Xeon).", "run in our DFT code that needed a larger machine (244 atoms): 1,161 s on 16 vCPUs (AMD EPYC).", "r²SCAN relaxation in our DFT code, 4 runs (244 to 486 atoms): 587 to 1,003 s each on 32 vCPUs (AMD EPYC).", "run in our DFT code that needed a larger machine (244 atoms): 718 s on 60 vCPUs (Intel Xeon).", "r²SCAN single point in our DFT code (244 atoms): 2,615 s on 60 vCPUs (Intel Xeon).", "HSE06 single point in our DFT code, 3 runs (243 atoms): 233 to 400 s each on 60 vCPUs (AMD EPYC, Intel Xeon).", "HSE06 single point in our DFT code, 3 runs (243 atoms): 135 to 150 s each on 32 vCPUs (AMD EPYC).", "r²SCAN band edges of a bulk crystal in our DFT code, 2 runs (2 atoms): 5 s each on 16 vCPUs (AMD EPYC).", "HSE06 band edges of a bulk crystal in our DFT code (2 atoms): 7 s on 16 vCPUs (AMD EPYC)."]}